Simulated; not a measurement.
{"formula": "YSc2N", "space_group": "R-3m", "property": "magnetic moments under pressure", "method": {"name": "r²SCAN, from cells of slightly less and more volume with the shape and atoms relaxed, at 0 K", "program": "dft", "known_error": "In our tests of r²SCAN on three strongly magnetic metals, the net moment's fall with pressure was within 12% of the measured one in two of them, but three times too small in YFe₂, and in 29 crystals whose d ln m/d ln V was 1 or more, another meta-GGA found no magnetic order in half, and typically differed by a factor of two in the rest."}, "notes": ["The remaining notes are on the crystal's structure and ground state.", "r²SCAN can give a metal moments that are too large, or that the real one lacks, and can choose the wrong order."], "values": {"log_moment_slope_with_log_volume": 0.17, "hydrostatic_bulk_modulus_GPa": 76.4}, "structure": {"cell": {"a": 3.287, "c": 25.457}, "sites": [["Y", "3a", 0, 0, 0], ["Sc", "6c", 0, 0, 0.2142], ["N", "3b", 0, 0, 0.5]], "relaxed_in": "r²SCAN", "starting_structure": "a calculated one from the Alexandria database"}, "ground_state": {"method": "r²SCAN", "program": "dft", "energy_above_hull_meV_per_atom": 127, "magnetic_order": "antiferromagnetic"}, "notes_on_the_results": {"notes": ["With 2% less and more volume (steps of 0.02 in ln V), and the shape and atoms relaxed, in the same magnetic order, the pressure changes by +1.59 and −1.47 GPa, which is a bulk modulus of 76.4 GPa. Each 1% of volume changes a by 0.30% and c by 0.40%.", "The integral of the spin density's size, which is 0.35 μB per atom, changes by −0.33% when squeezed and by +0.34% when stretched, so d ln m/d ln V is 0.17."]}, "run_times": {"this_property": ["r²SCAN relaxation in a fixed cell, 5 runs (8 atoms, 625 k-points, spin-polarised): from 9 s (1 step) to 18 s (3 steps) on 16 vCPUs (AMD EPYC), summing to 67 s."]}}